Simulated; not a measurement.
{"material": "amorphous Al₆₄Si₂₉La₇ oxynitride with 22% N", "family": "silicate glasses and oxynitrides", "design": {"base": "Al", "second": "Si", "second_percent": 29, "third": "La", "third_percent": 7, "fourth": null, "fourth_percent": 0, "nitrogen": 22}, "nominal_atomic_percent": {"Al": 25.79, "La": 2.82, "N": 13.14, "O": 46.57, "Si": 11.68}, "method": "One cell of this glass, which learned potentials quenched from the melt and DFT then relaxed. One cell's values scatter about the glass's. Springs kept the hot anions from pairing. So fast a quench leaves more disorder than a real glass has, and the composition may really crystallise or unmix. VASP then calculated the cells in r²SCAN+rVV10 at one k-point, without spin. A cell counts as relaxed if no force is over 0.15 eV/Å. A learned potential proposes how the ions follow a strain or a field, and directions in which it slides are pinned. That can leave one cell's modulus a fifth too high. The moduli are Voigt's averages, an upper bound. Neighbours are counted within 1.32 times the cation's usual distance to its three nearest anions, and their means are over the cations. The mean bond length averages each kind of bond's median. The formation energy is from the elements' crystals and molecules, whose runs had their own cutoff and k-meshes, with no correction. The electrons' responses are plain r²SCAN's. The spectrum is of independent electrons on a finer mesh, with the empty bands raised by HSE06's shift. Tauc's line is fitted where α is 30,000 to 200,000 per cm, and no gap is given where it ends well below the cells' lowest transitions. The index is at 633 nm, from ε∞ in a finite field, with that spectrum's dispersion.", "check_against_measurements": {"summary": "Against measurements on dense films and bulk glasses of oxides and oxynitrides, this method's mean error, and its root-mean-square error in a change, were: density 1% low and 5% (45 cases); Young's modulus 18% low and 21% (29 cases); index 1% high and 3% (34 cases); dielectric constant κ 3% low and 37% (76 cases); Tauc gap 13% low and 23% (31 cases, and 1 with no value). Over amorphous materials of all sorts, they were 1% high and 2% for 50 bond lengths, and 1% high and 13% for 53 coordination numbers. No formation energy or thermal conductivity was compared.", "properties": {"density": {"bar": "met", "least_change_taken_as_resolved": "12%"}, "Young's modulus": {"bar": "missed, with an error in a change of 21% (23% among films), against a bar of 11% and 64% for predicting no change", "least_change_taken_as_resolved": "26%"}, "refractive index": {"bar": "missed, with an error in a change of 4.1% among films, against a bar of 3.5% and 19% for predicting no change", "least_change_taken_as_resolved": "7%"}, "dielectric constant κ": {"bar": "missed, with an error in a change of 37% (45% among films), against a bar of 15% and 90% for predicting no change", "least_change_taken_as_resolved": "57%"}, "Tauc gap": {"bar": "missed, with an error in a change of 23%, against a bar of 9% and 39% for predicting no change", "least_change_taken_as_resolved": "26%"}, "mean bond length": {"bar": "missed, with an error in a change of 2.7% among films, against a bar of 2% and 22% for predicting no change", "least_change_taken_as_resolved": "4%"}, "mean coordination number": {"bar": "missed, with an error in a change of 13% (15% among films), against a bar of 10% and 69% for predicting no change", "least_change_taken_as_resolved": "17%"}}}, "atoms_in_the_cell": {"Al": 26, "La": 3, "N": 13, "O": 48, "Si": 12}, "density_g_per_cm3": 3.323, "youngs_modulus_gpa": 150.966, "mean_coordination": 4.439, "mean_bond_length_angstrom": 1.876, "formation_energy_ev_per_atom": -2.726, "static_dielectric_constant": 9.195, "refractive_index": 1.761, "tauc_gap_ev": 5.759, "bulk_modulus_gpa": 124.586, "shear_modulus_gpa": 58.151, "electronic_dielectric_constant": 3.048, "hse06_gap_between_levels_at_gamma_ev": 4.73, "failures": [], "structure_from_the_learned_potential": {"cubic_cell_side_angstrom": 10.63, "positions_angstrom": {"Al": [[9.246, 2.503, 8.167], [5.511, 3.656, 7.89], [0.383, 7.274, 0.993], [9.086, 0.93, 10.47], [6.508, 1.554, 6.649], [0.884, 0.945, 6.47], [7.188, 6.322, 7.416], [1.34, 0.341, 1.409], [3.379, 4.699, 3.14], [4.563, 9.651, 4.93], [8.123, 2.401, 2.548], [8.555, 0.506, 4.795], [9.763, 7.147, 7.114], [8.189, 6.019, 4.453], [0.839, 2.335, 9.686], [8.566, 3.282, 5.367], [3.247, 2.521, 0.923], [6.119, 8.747, 6.844], [5.705, 3.666, 4.393], [1.803, 5.183, 0.586], [6.174, 2.511, 1.136], [7.088, 10.089, 0.841], [9.069, 8.259, 9.564], [4.638, 6.669, 5.036], [0.684, 6.502, 4.257], [2.554, 4.746, 8.548]], "La": [[3.971, 8.344, 1.69], [4.279, 0.389, 9.443], [8.508, 4.92, 10.152]], "N": [[0.435, 2.162, 7.776], [4.475, 9.561, 6.808], [7.644, 1.33, 1.056], [2.217, 7.03, 0.481], [9.186, 2.043, 4.005], [1.423, 1.637, 4.794], [1.969, 6.499, 8.399], [5.655, 9.271, 10.55], [0.04, 5.493, 1.049], [9.538, 8.822, 7.819], [4.246, 4.388, 9.036], [9.792, 5.666, 3.74], [3.479, 4.405, 1.192]], "O": [[1.982, 8.4, 6.468], [2.365, 1.644, 2.237], [9.913, 8.225, 1.892], [0.558, 8.251, 4.127], [6.158, 4.099, 0.338], [9.475, 2.76, 9.911], [7.237, 10.241, 7.146], [7.29, 7.195, 3.558], [0.222, 8.039, 10.001], [6.563, 9.476, 2.413], [7.411, 4.43, 4.759], [2.085, 5.822, 3.408], [5.759, 1.884, 8.257], [3.708, 3.051, 3.849], [0.222, 0.99, 0.198], [6.355, 9.231, 4.99], [6.46, 7.76, 8.396], [6.868, 4.777, 8.142], [5.923, 6.96, 6.214], [7.723, 7.35, 10.585], [8.742, 9.534, 3.916], [4.75, 1.67, 0.753], [8.089, 2.484, 6.841], [3.27, 6.192, 5.978], [8.424, 6.625, 6.104], [0.529, 6.437, 6.115], [4.886, 5.257, 3.947], [8.599, 9.774, 10.552], [0.525, 3.495, 2.854], [0.265, 10.527, 2.73], [4.203, 8.126, 4.1], [3.805, 0.354, 4.133], [10.403, 3.577, 5.492], [8.732, 3.915, 1.888], [9.755, 4.306, 7.777], [2.722, 8.965, 8.952], [5.18, 6.546, 10.621], [8.916, 6.579, 8.579], [6.39, 2.874, 2.881], [1.93, 4.238, 6.997], [6.945, 1.113, 5.003], [5.501, 3.127, 6.115], [2.21, 0.214, 7.272], [8.903, 0.782, 8.641], [2.495, 1.815, 10.144], [1.452, 4.096, 9.817], [9.724, 0.274, 6.164], [2.603, 9.871, 0.993]], "Si": [[2.884, 9.398, 7.322], [2.032, 6.792, 6.749], [1.837, 7.688, 9.573], [0.194, 2.586, 4.148], [2.869, 1.621, 3.85], [10.065, 4.718, 2.407], [7.201, 8.765, 3.683], [0.44, 3.715, 7.047], [6.235, 7.763, 10.05], [8.856, 10.25, 7.494], [10.281, 9.118, 3.154], [4.771, 4.9, 10.561]]}}, "structure_relaxed_by_dft": {"cubic_cell_side_angstrom": 10.632, "positions_angstrom": {"Al": [[9.244, 2.507, 8.164], [5.502, 3.665, 7.889], [0.387, 7.283, 0.999], [9.08, 0.937, 10.469], [6.503, 1.569, 6.644], [0.887, 0.948, 6.477], [7.202, 6.322, 7.418], [1.338, 0.345, 1.407], [3.382, 4.703, 3.149], [4.573, 9.66, 4.924], [8.118, 2.4, 2.545], [8.541, 0.51, 4.806], [9.773, 7.151, 7.114], [8.189, 6.017, 4.453], [0.828, 2.336, 9.692], [8.567, 3.284, 5.364], [3.243, 2.522, 0.924], [6.131, 8.749, 6.844], [5.701, 3.666, 4.391], [1.802, 5.185, 0.604], [6.168, 2.508, 1.142], [7.082, 10.096, 0.836], [9.075, 8.268, 9.566], [4.649, 6.671, 5.036], [0.675, 6.494, 4.27], [2.541, 4.743, 8.561]], "La": [[3.987, 8.358, 1.68], [4.257, 0.399, 9.435], [8.521, 4.929, 10.159]], "N": [[0.44, 2.166, 7.784], [4.487, 9.569, 6.805], [7.64, 1.325, 1.054], [2.219, 7.026, 0.488], [9.186, 2.04, 4.001], [1.428, 1.638, 4.796], [1.969, 6.498, 8.408], [5.652, 9.276, 10.544], [0.032, 5.5, 1.05], [9.578, 8.832, 7.825], [4.234, 4.378, 9.044], [9.792, 5.651, 3.749], [3.489, 4.41, 1.198]], "O": [[1.998, 8.392, 6.465], [2.361, 1.644, 2.236], [9.911, 8.233, 1.893], [0.53, 8.247, 4.151], [6.165, 4.095, 0.333], [9.464, 2.762, 9.91], [7.256, 10.233, 7.141], [7.306, 7.197, 3.544], [0.228, 8.048, 10.011], [6.565, 9.483, 2.408], [7.408, 4.432, 4.763], [2.071, 5.801, 3.432], [5.753, 1.886, 8.253], [3.712, 3.055, 3.851], [0.209, 0.998, 0.211], [6.362, 9.231, 4.991], [6.471, 7.765, 8.393], [6.862, 4.78, 8.147], [5.936, 6.964, 6.213], [7.728, 7.358, 10.59], [8.739, 9.543, 3.915], [4.744, 1.668, 0.754], [8.091, 2.481, 6.838], [3.289, 6.189, 5.986], [8.435, 6.634, 6.1], [0.535, 6.436, 6.124], [4.891, 5.264, 3.945], [8.592, 9.783, 10.544], [0.523, 3.487, 2.844], [0.274, 10.526, 2.737], [4.217, 8.129, 4.092], [3.814, 0.361, 4.132], [10.406, 3.56, 5.494], [8.734, 3.908, 1.881], [9.758, 4.311, 7.779], [2.732, 8.962, 8.946], [5.187, 6.545, 10.61], [8.906, 6.59, 8.574], [6.385, 2.877, 2.882], [1.931, 4.241, 7.004], [6.933, 1.126, 5.0], [5.496, 3.138, 6.117], [2.216, 0.211, 7.276], [8.911, 0.785, 8.641], [2.482, 1.809, 10.153], [1.444, 4.092, 9.838], [9.731, 0.287, 6.16], [2.597, 9.873, 0.984]], "Si": [[2.896, 9.397, 7.314], [2.044, 6.782, 6.757], [1.845, 7.689, 9.584], [0.194, 2.576, 4.142], [2.867, 1.625, 3.851], [10.063, 4.718, 2.405], [7.201, 8.768, 3.679], [0.439, 3.713, 7.046], [6.239, 7.768, 10.046], [8.873, 10.25, 7.496], [10.275, 9.123, 3.162], [4.775, 4.894, 10.56]]}}, "run_times": ["melt and quench on the learned potential PET-MAD-S 1.6 (with VASP's single points, to correct its pressure), 6 runs (97 to 104 atoms): 11,519 to 12,639 s each on 4 vCPUs (AMD EPYC).", "r²SCAN+rVV10 relaxation in VASP, 6 runs (97 to 104 atoms): 310 to 1,273 s each on 16 vCPUs (AMD EPYC).", "r²SCAN response to a field in VASP, 4 runs (97 to 102 atoms): 1,048 to 1,841 s each on 16 vCPUs (AMD EPYC, Intel Xeon).", "r²SCAN+rVV10 force constants in VASP, 4 runs (97 to 102 atoms): 407 to 602 s each on 16 vCPUs (AMD EPYC, Intel Xeon).", "r²SCAN+rVV10 elastic constants in VASP, 6 runs (97 to 104 atoms): 646 to 1,109 s each on 16 vCPUs (AMD EPYC).", "HSE06 levels in VASP, 4 runs (97 to 102 atoms): 155 to 259 s each on 16 vCPUs (AMD EPYC).", "r²SCAN optical spectrum in VASP, 4 runs (97 to 102 atoms): 411 to 943 s each on 16 vCPUs (AMD EPYC, Intel Xeon)."]}